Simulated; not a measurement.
{"formula": "VCr2Pd9", "space_group": "P4/mmm", "property": "relaxed structure and formation energy", "method": {"name": "r²SCAN", "program": "dft", "known_error": "On magnetic metals in our tests, it missed measured formation enthalpies by 0.08 eV per atom and volumes by 2% on average. Its competing phases and elements may have used any of our builds. Put on one zero, their energies agreed within 0.13 meV per atom in nine of ten, but about one magnetic run in fifty ended in another state."}, "notes": ["A learned potential took the relaxation's first steps, and DFT finished it. No distortion of lower symmetry was looked for, except any that an order of spins or orbitals brings, so the crystal may be unstable against one.", "The hull is built from a list of measured and predicted phases of these elements, in the same method. Most of those were relaxed by a learned potential and then loosely by DFT, which in a few left the potential's cell as it was.", "In our tests the cohesive energies of 22 transition metals missed by 0.4 eV per atom on average, and a compound carries its elements' errors in proportion.", "The states at the Fermi level are averaged over about 0.1 eV.", "A label such as Pd1 counts that element's sites, in the structure's order.", "The formation energy is relative to bcc V, antiferromagnetic bcc Cr and fcc Pd (ferromagnetic in r²SCAN, unlike the real metal; the moments lower that metal by about 10 meV per Pd atom).", "Our list of phases has no other structure of this formula, so none was compared.", "r²SCAN puts the magnetic metals Cr, Fe and Co too low in energy beside many of their compounds, so one that has been made can seem unstable, most of all where that element is among its competing phases. In our tests, the formation energies of CoSb, Co₂P, Zr₂Co, HfCo₂, FeGe, FeSi and Cr₃Si lay about 0.1 to 0.2 eV per atom above measured ones, but those of Pt's alloys with Cr or Fe (CrPt₃, FePt, FePt₃ and Fe₃Pt) lay about as far below.", "r²SCAN can give a metal moments that are too large, or that the real one lacks, and can choose the wrong order."], "caution": "Some of these results are doubtful; see the notes after them.", "structure": {"cell": {"a": 3.879, "c": 11.729}, "sites": [["V", "1a", 0, 0, 0], ["Cr", "2g", 0, 0, 0.3355], ["Pd", "1c", 0.5, 0.5, 0], ["Pd", "2e", 0, 0.5, 0.5], ["Pd", "2h", 0.5, 0.5, 0.3314], ["Pd", "4i", 0, 0.5, 0.1631]], "relaxed_in": "r²SCAN", "before_relaxation": {"source": "a calculated one from the Alexandria database", "space_group": "P4/mmm", "cell": {"a": 3.904, "c": 11.715}, "sites": [["V", "1a", 0, 0, 0], ["Cr", "2g", 0, 0, 0.338], ["Pd", "1c", 0.5, 0.5, 0], ["Pd", "2e", 0, 0.5, 0.5], ["Pd", "2h", 0.5, 0.5, 0.3303], ["Pd", "4i", 0, 0.5, 0.1613]]}}, "values": {"formation_energy_eV_per_atom": -0.198, "energy_above_hull_meV_per_atom": 2, "cohesive_energy_eV_per_atom": 4.24, "band_gap_eV": 0.0, "states_at_fermi_level_per_eV_per_atom": 1.03, "unenhanced_sommerfeld_coefficient_mJ_per_K2_per_mol_of_atoms": 2.43, "density_g_per_cm3": 10.47, "volume_Å3_per_atom": 14.71, "magnetic_order": "ferrimagnetic", "kind_of_order_is_decided_in_this_method": true, "net_moment_μB_per_formula_unit": 1.35, "dimensions_of_bonding": 3, "is_polar": false, "nearest_neighbours_Å": {"Pd–Pd": 2.72, "V–Pd": 2.72, "Cr–Pd": 2.74}, "neighbours": {"V": "12 Pd (8 at 2.72 and 4 at 2.74 Å) [cuboctahedron]", "Cr": "12 Pd (8 at 2.74 and 4 at 2.80 Å) [cuboctahedron]", "Pd1": "8 Pd at 2.72 Å and 4 V at 2.74 Å [cuboctahedron]", "Pd2": "4 Cr at 2.74 Å and 8 Pd (4 at 2.74 and 4 at 2.77 Å) [cuboctahedron]", "Pd3": "4 Cr at 2.74 Å and 8 Pd at 2.77 Å [cuboctahedron]", "Pd4": "2 V at 2.72 Å, 8 Pd (2 at 2.72, 4 at 2.74 and 2 at 2.77 Å) and 2 Cr at 2.80 Å [cuboctahedron]"}, "shortest_distances_of_other_pairs_Å": {"Cr–Cr": 3.86, "V–V": 3.88, "V–Cr": 3.93}, "lowest_mixture_of_other_formulas": [{"formula": "CrPd3", "space_group": "Pm-3m", "share_of_atoms": 0.667, "formation_energy_eV_per_atom": -0.161, "structure_is_from": "the Materials Project"}, {"formula": "VPd3", "space_group": "I4/mmm", "share_of_atoms": 0.333, "formation_energy_eV_per_atom": -0.278, "structure_is_from": "the Materials Project"}], "energy_above_that_mixture_meV_per_atom": 2}, "notes_on_the_results": {"notes": ["In its magnetic order, a distortion shifts atoms by up to 0.03 Å, which is averaged out in the structure that is given."]}, "run_times": {"relaxation_and_ground_state": ["The learned potential PET-OMat, first guess at the structure, which DFT may not use (12 atoms): 12 s on 4 vCPUs (AMD EPYC).", "r²SCAN single point, 3 runs (12 atoms, spin-polarised): from 20 s (50 k-points) to 75 s (256 k-points, light settings) on 4 vCPUs (AMD EPYC), summing to 2.0 min.", "r²SCAN single point, 12 runs (24 atoms, spin-polarised): from 19 s (128 k-points, light settings) to 54 s (294 k-points) on 16 vCPUs (AMD EPYC), summing to 6.7 min.", "r²SCAN relaxation, 3 runs (spin-polarised, 6 steps): from 2.2 min (12 atoms, 256 k-points) to 37 min (24 atoms, 128 k-points) on 16 vCPUs (AMD EPYC), summing to 72 min.", "r²SCAN single point (12 atoms, 256 k-points, spin-polarised, light settings): 2.4 min on 4 vCPUs (AMD EPYC).", "r²SCAN single point, 3 runs (spin-polarised): from 48 s (12 atoms, 486 k-points) to 9.3 min (24 atoms, 294 k-points) on 16 vCPUs (AMD EPYC), summing to 11 min.", "r²SCAN single point, 3 runs (24 atoms, 294 k-points, spin-polarised): 6.0 to 9.1 min each on 32 vCPUs (AMD EPYC), summing to 24 min.", "r²SCAN relaxation, 3 runs (spin-polarised, 5 steps): from 35 s (12 atoms, 486 k-points) to 48 s (24 atoms, 128 k-points) on 16 vCPUs (AMD EPYC), summing to 2.1 min.", "r²SCAN single point with band energies (24 atoms, 294 k-points, bands at 72 k-points, spin-polarised): 84 s on 16 vCPUs (AMD EPYC).", "Together these used 38 vCPU-hours."]}}